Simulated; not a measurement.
{"material": "KSbO₃/La₀.₅Bi₀.₅ScO₃ on KSbO₃(001)", "family": "junctions of perovskite oxides", "design": {"substrate": "KSbO3", "face": "001", "first": "KSbO3", "second": "La0.5Bi0.5ScO3"}, "method": "PAW at 520 eV. Each layer is relaxed in r²SCAN as a strained bulk crystal. Its band edges are those of a dielectric-dependent hybrid, which is PBE0 with its share of exact exchange set once to the inverse of the layer's electronic permittivity in r²SCAN. r²SCAN adds the shifts from a finer k-mesh and from spin–orbit coupling. The potentials at the atoms of an r²SCAN superlattice line up the two layers, whose middles are held while the interfaces relax, and the barriers are the mean of its two interfaces'.", "check_against_measurements": {"summary": "The barrier for holes was compared with five measured junctions (Schafranek et al., 2011; Treske et al., 2015; Baniecki et al., 2017; Kim et al., 2019; Hoffmann et al., 2026), which are too few for a verdict. Two of the five are photoemission values that their authors think 0.3 and 0.4 eV too small, and two more junctions were left out since laboratories disagree. Its mean error was 0.58 eV in a value, more than the measured values' mean size of 0.34 eV, and 0.43 eV in a change between two junctions, which beats predicting no change (0.73 eV) only through one of the five. Two barriers calculated as 1.1 eV were measured as 0.16 and 0.30 eV, and one calculated as −0.54 eV as 0.15 eV. HSE06, which hadn't been chosen beforehand, did better on the same five, with 0.37 eV in a value and 0.16 eV in a change. The barrier for electrons did worse than predicting no change, with a mean error of 1.2 eV on six junctions, whose values were derived from valence offsets and gaps, or from tunnelling fits that their authors call underestimates (Kim et al., 2017 and 2019; Cho et al., 2021). Alloys and the gaps are unchecked.", "properties": {"barrier for holes": {"bar": "missed, with too few cases, an error in a change of 0.43 eV, against a bar of 0.35 and 0.73 for predicting no change, and an error in a value of 0.58 eV, against a bar of 0.17", "least_change_taken_as_resolved": "0.75 eV"}}, "failed": {"barrier for electrons": "an error in a change of 0.83 eV, against a bar of 0.13 and 0.27 for predicting no change"}}, "no_result": "A layer has next to no gap in r²SCAN, so it has no permittivity to set the hybrid by.", "run_times": ["r²SCAN relaxation of a strained layer in the DFT code, 4 runs (20 atoms): 30 to 62 s each on 16 vCPUs (AMD EPYC).", "r²SCAN bands and permittivity of a strained layer in the DFT code, with no result: 6 s on 16 vCPUs (AMD EPYC).", "r²SCAN bands and permittivity of a strained layer in the DFT code (20 atoms): 99 s on 16 vCPUs (AMD EPYC).", "r²SCAN relaxation of the superlattice (120 atoms): 602 s on 16 vCPUs (Intel Xeon)."]}